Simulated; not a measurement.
{"formula": "TiO2", "space_group": "Pbca", "property": "refractive index and optical absorption", "method": {"name": "r²SCAN by independent particles, moved to HSE06's gap, without excitons, local fields, phonons or spin–orbit coupling", "program": "dft", "known_error": "In our tests on 54 crystals with direct gaps over 1.2 eV, it missed the refractive index measured below the gap by 3% on average, while Abbe numbers were about a quarter too high, and absorption near the edge was often only half the measured."}, "notes": ["The onsets share the error of HSE06's gap. In our tests on 25 oxides of early transition metals to which it gave 2 to 4 eV, HSE06 missed the measured gap, mostly an edge of absorption, by 0.4 eV on average, and was usually too wide.", "The remaining notes are on the crystal's structure and ground state.", "The gap in r²SCAN is typically 20 to 30% too narrow, by our tests."], "structure": {"cell": {"a": 5.136, "b": 9.188, "c": 5.453}, "sites": [["Ti", "8c", 0.1382, 0.129, 0.0945], ["O", "8c", 0.0354, 0.7303, 0.11], ["O", "8c", 0.1829, 0.5102, 0.3509]], "relaxed_in": "r²SCAN", "starting_structure": "a measured one from the Crystallography Open Database"}, "values": {"refractive_index_at_long_wavelengths": 2.37, "electronic_permittivity": 5.59, "refractive_index_at_589_nm": 2.46, "refractive_index_at_589_nm_by_polarisation": {"along a": 2.43, "along b": 2.53, "along c": 2.43}, "birefringence_at_long_wavelengths": 0.08, "birefringence_at_589_nm": 0.093, "abbe_number": 19, "onset_of_direct_absorption_at_1_per_μm_eV": 4.09, "onset_above_band_gap_eV": 0.23, "onset_of_direct_absorption_at_10_per_μm_eV": 4.48, "direct_absorption_at_589_nm_per_μm": 0, "efficiency_of_an_ideal_solar_cell_0.5_μm_thick_by_direct_absorption_percent": 0.0}, "measured": ["Measured on TiO2 (rutile, P42/mnm): electronic permittivity 7.37 (weighted mean over directions).", "Measured: refractive index 2.583 (brookite, single crystal, lower of two listed indices).", "Measured: refractive index 2.7 (brookite).", "Measured: refractive index 2.64 (brookite, at 589 nm, single value listed).", "Measured: refractive index 2.586 (brookite, natural mineral).", "Measured: refractive index 2.6 (brookite, at 500 nm).", "Measured: refractive index 2.6 (brookite, at 589 nm, single value).", "Measured: size of the birefringence 0.117 (brookite, single crystal, at 589 nm).", "Measured: size of the birefringence 0.117 (brookite, single crystal, at 589 nm, natural mineral, gamma minus alpha).", "Measured: size of the birefringence 0.122 (brookite, single crystal, at 589 nm)."], "ground_state": {"method": "r²SCAN", "program": "dft", "energy_above_hull_meV_per_atom": 0, "magnetic_order": "none"}, "notes_on_the_results": {"notes": ["Every transition is moved up by 1.13 eV, which makes the least direct gap 3.87 eV, as in HSE06. That is also its band gap.", "The transition across r²SCAN's least direct gap, at Γ, is forbidden or nearly so: its Kane energy 2|p|²/m is under 0.01 eV. The first transition at that point whose mean Kane energy is 1 eV or more lies 0.79 eV higher.", "Some polarisation reaches 1 per μm at 4.06 eV, and at 4.38 eV all of them do, a spread of 0.32 eV. By axis, it is first reached at 4.38 eV along a, 4.22 eV along b and 4.06 eV along c.", "Up to 11 eV, the mean ε₂, smoothed, has peaks of 11 at 5.3 eV and 7.8 at 8.7 eV."]}, "run_times": {"this_property": ["HSE06 single point with band energies (24 atoms, 54 k-points, bands at 1 k-point): 1.7 min on 16 vCPUs (AMD EPYC).", "r²SCAN single point with independent-particle optics, 2 runs (24 atoms, 64 k-points): 15 s (1 k-point for the optics, 75 empty bands) and 6.0 min (101 empty bands) on 4 vCPUs (AMD EPYC).", "Together these used 52 vCPU-minutes."]}}